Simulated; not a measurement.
{"title": "Dissociative adsorption, on bare rutile TiO₂(110): Ti(NMe₂)₄ dissociates at its bond to NMe₂", "sort": "dissociative adsorption", "process": "Steps of this sort occur in chemical vapour and atomic layer deposition. These molecules and this surface are one of many combinations that were calculated for comparison, and need not be a working process.", "equation": "Ti(NMe₂)₄ → Ti(NMe₂)₃* + NMe₂*", "notation": "A star marks what is bound to the surface. NMe₂ is dimethylamido.", "surface": "bare rutile TiO₂(110)", "molecules": ["Ti(NMe₂)₄, tetrakis(dimethylamido)titanium (TDMAT)"], "series": [{"series": "on several surfaces: Ti(NMe₂)₄ dissociates at its bond to NMe₂", "what_changes": "the surface", "here": "bare rutile TiO₂(110)"}, {"series": "on bare rutile TiO₂(110): M(NMe₂)₄ dissociates at its bond to NMe₂", "what_changes": "the central atom M", "here": "Ti"}, {"series": "on bare rutile TiO₂(110): TiL₄ dissociates at its bond to L", "what_changes": "the ligand L", "here": "NMe₂"}], "method": {"slab": "The slab was cut from the bulk crystal, with 3 trilayers, of which the lowest is held. Its back has split water, which stands in for the crystal below. The cell has r²SCAN+rVV10's own lattice constants. Binding on this face swings with the number of layers. On the bare slab, split water is bound about 0.1 eV (8%) more strongly than the mean for six and seven layers, and NH₃ within 2% of it. The slab's highest filled level lies in its lower half, about 0.3 eV inside the upper half's gap. For this record DFT relaxed all but the 54 held atoms of the slab's 126 (Ti₃₆H₁₂O₇₈), in a periodic cell of 10.97 by 10.97 Å at 72° (1.15 nm²) that is 30 Å high.", "dft": "Plane-wave PAW DFT in our DFT code, with a cutoff of 540 eV (around which the plane waves fade out), a 2×2 mesh of k-points shifted from Γ by 0.5 and 0.5 of a step, Gaussian smearing of 0.01 eV and a dipole correction. Each gas is one molecule in a box, at the same cutoff. Structures were converged on r²SCAN+rVV10's own forces, to 0.03 eV/Å unless a doubt says otherwise, by our optimiser, in which a learned potential only chooses the next point. Each energy is then a single point with a search for lower electronic states, magnetic ones included. The values in HSE06-D3(BJ), rev-vdW-DF2 and RPBE are such single points on r²SCAN+rVV10's structures, and not those methods' own minima or saddles. RPBE has no dispersion term, so can put a state that dispersion binds, as it does a large adsorbed molecule, far too high.", "search": "Paths were searched with the potential PET-MAD (PET-MAD-S 1.6, learned from r²SCAN without spin), with D3(BJ) added. From 4 choices of reacting atoms it relaxed 252 poses with the bonds half made, tried to climb from 38 of them to saddles, and drove the bonds from 20 other starts, and found 11 paths, repeats included. The choices were of these sorts: with the molecule's Ti brought to an O atom bonded to two Ti, and its N to a Ti atom bonded to five O; with the molecule's Ti brought to an O atom bonded to three Ti, and its N to a Ti atom bonded to five O, across the bond between those. A second learned potential made 176 further searches for saddles and relaxed 200 poses of the adsorbed gas. 2 of the lowest paths were then tried in DFT. The record gives one that runs downhill from the gas if there is one, and otherwise the lowest, preferring those without side reactions. Each saddle has a negative curvature in DFT, and was followed down on both sides. A lower path, or another reaction altogether, may exist. Any barrier between the gas and the path's start wasn't searched for in DFT.", "warnings": "The optimiser's points go through the program's interface for dynamics, which can warn of a trajectory's energy whenever the search jumps to an unrelated structure. A real change of electronic state at a given structure shows against its single point, and is then listed as a doubt."}, "known_errors": ["This sort of step missed our check against measurements. Against 2 measured activation energies of water's and methanol's sticking on Si(001), with zero-point terms added, r²SCAN+rVV10 was off by 0.45 eV on average (123% of their mean size), and too low in each. On the same structures the error was 0.27 eV (74%) in HSE06-D3(BJ), 0.33 eV (92%) in rev-vdW-DF2, 0.15 eV (40%) in RPBE. An apparent activation energy of sticking is only a rough measure of the saddle's energy from the gas. No precursor was checked.", "In 97 random steps of this kind, searched with one potential, a second search with twice the tries found a path more than 0.1 eV lower, or one with no barrier, in 16, where barriers averaged 0.9 eV. Three slower ones hadn't ended, and neither search can find a mechanism that wasn't among its routes.", "On our structures, mostly of non-metals, VASP's single points repeated 133 of r²SCAN+rVV10's barriers to 0.008 eV on average (1% of their mean size), and 159 reaction energies to 0.012 eV (1%). A finer k-mesh moved such values by under 0.01 eV on average (under 1%), and by 0.17 eV at most.", "Energies are electronic ones, extrapolated to no smearing, with no zero-point, thermal or entropy terms and no spin–orbit coupling. They hold for this slab and coverage, and the slab's size wasn't varied for this case."], "doubts": ["Some of these results are doubtful; see the notes after them."], "reacting_bonds": {"site_and_mechanism": "with the molecule's Ti brought to an O atom bonded to two Ti, and its N to a Ti atom bonded to five O", "bonds_to_form": ["Ti127–O121", "N138–Ti100"], "bonds_to_break": ["Ti127–N138"]}, "outcome": "One saddle was found on the path.", "values": [{"quantity": "barrier", "definition": "The energy of the saddle less that of the adsorbed complex. The path itself starts 0.53 eV above the latter, and no barrier between those two was calculated.", "eV": null}, {"quantity": "saddle's energy from the gas", "definition": "The energy of the saddle less that of the reactants apart. It's negative where the saddle lies below the gas's level.", "eV": null}, {"quantity": "reverse barrier", "definition": "The energy of the saddle less that of the path's end.", "eV": null}, {"quantity": "largest rise", "definition": "Each method's own largest rise from one state to a later one, between the reactants and the products, among the states that it calculated. In r²SCAN+rVV10 it's from the adsorbed complex to the saddle.", "eV": null}, {"quantity": "adsorption energy", "definition": "The energy of the adsorbed complex less that of the reactants apart. It's negative where the gas binds, before it reacts. Only places near the reacting sites were searched.", "eV": null}, {"quantity": "reaction energy", "definition": "The energy of the path's end less that of the reactants apart. It's negative where the step releases energy. The product is the minimum in which this path ends, and may not be the lowest.", "eV": {"r²SCAN+rVV10": -2.54, "HSE06-D3(BJ)": -2.79, "rev-vdW-DF2": -2.15, "RPBE": 0.36}, "agreement": "The slab's 3 methods with dispersion agree on the sign, and span 0.64 eV, or 25% of r²SCAN+rVV10's value. RPBE, without dispersion, has the opposite sign to r²SCAN+rVV10."}, {"quantity": "reaction energy to the lowest product found", "definition": "The same equation's energy, to the lowest product of a separate search over sites and conformers, which a learned potential proposed and DFT relaxed. No path to that product was calculated. This case's series take this value. Its route or site, before it relaxed: with the molecule's Ti brought to an O atom bonded to two Ti, and its N to a Ti atom bonded to five O. In it Ti100 is bonded to N138, O111, O112, O120, O115 and O88; O121 is bonded to Ti108, Ti103 and Ti127; Ti127 is bonded to N156, N129, O122, O121, O109 and N147; N138 is bonded to C139, C137 and Ti100. It's the lower of the two in r²SCAN+rVV10, but in RPBE the product of the plain reaction energy lies lower.", "eV": {"r²SCAN+rVV10": -3.46, "HSE06-D3(BJ)": -3.68, "rev-vdW-DF2": -2.86, "RPBE": 0.59}, "agreement": "The slab's 3 methods with dispersion agree on the sign, and span 0.82 eV, or 24% of r²SCAN+rVV10's value. RPBE, without dispersion, has the opposite sign to r²SCAN+rVV10."}], "notes": ["In the potential, 4 of the 11 paths that were found reached the product with no saddle.", "The first search's path had its top at -0.81 eV from the reactants apart in r²SCAN+rVV10, and a saddle at which none of the step's bonds was clearly changing. So the search was repeated from another seed. That gave a path whose saddles and end reach -1.34 eV, and whose last energy, with any further reactions, is -3.46 eV. It was less sound or not clearly better, so this record gives the first. The first's last energy is -2.54 eV.", "No rate is given, since the barrier or the vibrations that were calculated don't support one.", "HSE06-D3(BJ)'s values are less sure, since the program warned of the saddle (gap may close)."], "states": {"about": "All of these are r²SCAN+rVV10's, unless a key names another method. An atom's number is its place in the cell, and a bonded neighbour is any atom within about 1.3 times the sum of the covalent radii, which at a saddle can be a mere contact. Energies count from the surface before the step, with any arriving gas far away. An imaginary wavenumber is from DFT's curvature along a direction that the optimiser's model gave, so its size is a lower limit. Atoms' moments are Hirshfeld's. A slab's gap and edges are those of the whole thin slab at its k-points, surface states and underside included, so they aren't the material's own. Those points omit Γ, so they can overstate even the slab's gap, and serve only to compare states. Where a molecule has no bound empty level, its LUMO is a state of its box. The dipole is the whole cell's, and is positive where its positive end is on top.", "in_order": [{"state": "the surface before the step", "is": "a minimum", "bonded_neighbours_Å": {"Ti100": "O88 1.80, O112 1.94, O115 1.94, O111 1.94, O120 1.94", "O121": "Ti108 1.82, Ti103 1.82"}, "bader_charges_e": {"Ti100": 2.33, "O121": -1.04}, "gap_eV": {"r²SCAN+rVV10": 2.38, "HSE06-D3(BJ)": 3.51}, "band_edges_from_the_vacuum_eV": {"r²SCAN+rVV10": {"highest_filled": -7.6, "lowest_empty": -5.22}, "HSE06-D3(BJ)": {"highest_filled": -8.33, "lowest_empty": -4.82}}, "dipole_e_Å": -0.52}, {"state": "the arriving gas", "is": "a molecule of TiC₈H₂₄N₄", "lengths_Å": {"Ti127–N138": 1.91}, "bonded_neighbours_Å": {"Ti127": "N138 1.91, N147 1.91, N156 1.91, N129 1.91", "N138": "C137 1.44, C139 1.45, Ti127 1.91"}, "bader_charges_e": {"Ti127": 2.07, "N138": -1.22}, "homo_lumo_gap_eV": {"r²SCAN+rVV10": 3.46, "HSE06-D3(BJ)": 4.55}}, {"state": "the adsorbed complex", "is": "a minimum off the path, the lowest that was found with the gas whole and none of the step's bonds parted, which may lie at another site", "energy_eV": -1.36, "lengths_Å": {"Ti127–N138": 1.88, "N129–Ti100": 2.19, "C130–Ti100": 3.03}, "bonded_neighbours_Å": {"Ti100": "O120 1.90, O115 1.91, O112 1.97, O111 1.97, O88 2.22, N129 2.19", "Ti127": "N147 1.87, N138 1.88, N156 1.92, N129 2.18", "N129": "C128 1.48, C130 1.48, Ti127 2.18, Ti100 2.19", "C130": "H135 1.09, H134 1.09, H136 1.10, N129 1.48", "N138": "C137 1.45, C139 1.45, Ti127 1.88"}, "bader_charges_e": {"Ti100": 2.34, "Ti127": 2.04, "N129": -1.21, "C130": 0.29, "N138": -1.18, "sum over the atoms from the gas": 0.24}, "gap_eV": {"r²SCAN+rVV10": 1.77, "HSE06-D3(BJ)": 2.76}, "dipole_e_Å": 0.63, "other_bonds_since_the_reactants": "Ti100–N129 formed, and O88–Ti100 lengthened by over a fifth"}, {"state": "the path's start", "is": "a minimum", "energy_eV": -0.83, "lengths_Å": {"Ti127–O121": 2.39, "N138–Ti100": 3.66, "Ti127–N138": 2.05}, "other_bonds_since_the_reactants": "O122–Ti127 formed"}, {"state": "the saddle", "is": "a saddle", "energy_eV": -0.81, "lengths_Å": {"Ti127–O121": 2.23, "N138–Ti100": 3.43, "Ti127–N138": 2.07}, "angles_deg": {"N138–Ti127–O121": 87, "Ti127–N138–Ti100": 114}, "imaginary_wavenumber_per_cm": 39, "bonded_neighbours_Å": {"Ti100": "O88 1.80, O115 1.93, O112 1.93, O120 1.94, O111 1.97", "O121": "Ti108 1.89, Ti103 1.90, Ti127 2.23", "Ti127": "N156 1.91, N129 1.95, N147 2.06, N138 2.07, O121 2.23, O122 2.40", "N138": "C139 1.43, C137 1.44, Ti127 2.07"}, "bader_charges_e": {"Ti100": 2.32, "O121": -1.18, "Ti127": 2.18, "N138": -1.13, "sum over the atoms from the gas": 0.51}, "moments_muB": {"cell": 0.0, "N138": 0.17, "N129": 0.14}, "gap_eV": {"r²SCAN+rVV10": 0.0, "HSE06-D3(BJ)": 0.02}, "dipole_e_Å": 0.28, "other_bonds_since_the_reactants": "O122–Ti127 formed"}, {"state": "the path's end", "is": "a minimum", "energy_eV": -2.54, "lengths_Å": {"Ti127–O121": 2.13, "N138–Ti100": 1.89, "Ti127–N138": 4.27}, "bonded_neighbours_Å": {"Ti100": "N138 1.89, O111 1.97, O120 1.98, O115 1.98, O112 1.99, O88 2.30", "O121": "Ti103 1.93, Ti108 1.93, Ti127 2.13", "Ti127": "N156 1.92, N147 1.92, N129 1.93, O121 2.13, O122 2.16", "N138": "C139 1.45, C137 1.45, Ti100 1.89"}, "bader_charges_e": {"Ti100": 2.27, "O121": -1.21, "Ti127": 2.13, "N138": -1.14, "sum over the atoms from the gas": 0.45}, "gap_eV": {"r²SCAN+rVV10": 0.73, "HSE06-D3(BJ)": 1.64}, "dipole_e_Å": 0.2, "other_bonds_since_the_reactants": "O122–Ti127 formed, and O88–Ti100 parted"}]}, "structures": {"about": "Positions in Å of the reacting groups and the atoms that hold them, with the vacuum along +z. The slab is periodic in its plane, so two bonded atoms may be printed a cell apart. The minima and saddles are r²SCAN+rVV10's.", "the path's start": "O88 7.14 5.22 12.84; Ti100 7.16 5.21 14.66; Ti103 10.27 3.48 14.89; Ti108 7.89 1.72 15.02; O111 5.24 5.33 14.96; O112 7.62 7.10 14.87; O115 9.08 5.10 14.87; O120 6.70 3.36 14.95; O121 9.13 2.64 16.12; O122 11.41 4.31 16.12; Ti127 10.27 3.47 18.05; C128 12.73 5.00 19.04; N129 11.40 4.47 19.23; C130 10.81 5.00 20.45; H131 12.73 6.10 19.13; H132 13.43 4.62 19.79; H133 13.11 4.78 18.05; H134 11.40 4.71 21.33; H135 9.79 4.64 20.58; H136 10.78 6.10 20.43; C137 7.62 5.07 17.67; N138 9.04 5.08 17.79; C139 9.53 6.41 17.77; H140 7.22 4.06 17.58; H141 7.11 5.57 18.51; H142 7.26 5.68 16.81; H143 9.25 6.96 16.83; H144 10.62 6.45 17.85; H145 9.09 7.06 18.54; C146 12.92 1.87 17.69; N147 11.50 1.85 17.78; C148 11.01 0.52 17.75; H149 13.32 2.88 17.61; H150 13.30 1.28 16.81; H151 13.42 1.36 18.52; H152 9.92 0.49 17.82; H153 11.31 -0.03 16.82; H154 11.45 -0.13 18.53; C155 9.74 1.92 20.44; N156 9.15 2.46 19.24; C157 7.81 1.95 19.05; H158 10.77 2.26 20.56; H159 9.17 2.21 21.33; H160 9.76 0.82 20.41; H161 7.42 2.18 18.06; H162 7.79 0.85 19.14; H163 7.12 2.34 19.81", "the saddle": "O88 7.14 5.22 12.85; Ti100 7.18 5.20 14.65; Ti103 10.28 3.46 14.83; Ti108 7.89 1.73 15.01; O111 5.24 5.32 14.97; O112 7.62 7.06 14.94; O115 9.10 5.10 14.79; O120 6.69 3.35 14.98; O121 9.12 2.67 16.10; O122 11.36 4.33 16.10; Ti127 10.04 3.52 17.94; C128 12.45 5.13 19.01; N129 11.14 4.56 19.17; C130 10.51 5.07 20.38; H131 12.41 6.23 19.08; H132 13.14 4.79 19.79; H133 12.88 4.89 18.04; H134 11.07 4.75 21.27; H135 9.48 4.72 20.47; H136 10.51 6.17 20.39; C137 7.42 5.31 18.01; N138 8.81 5.16 17.66; C139 9.45 6.44 17.56; H140 6.87 4.38 17.88; H141 7.28 5.63 19.06; H142 6.92 6.09 17.41; H143 8.91 7.13 16.88; H144 10.49 6.35 17.26; H145 9.43 7.00 18.51; C146 12.77 1.96 17.78; N147 11.34 1.93 17.81; C148 10.87 0.59 17.76; H149 13.16 2.97 17.75; H150 13.18 1.41 16.89; H151 13.23 1.42 18.62; H152 9.78 0.54 17.75; H153 11.25 0.03 16.86; H154 11.26 -0.04 18.58; C155 9.44 2.01 20.36; N156 8.90 2.56 19.13; C157 7.55 2.08 18.90; H158 10.47 2.33 20.50; H159 8.85 2.34 21.23; H160 9.41 0.91 20.34; H161 7.18 2.39 17.92; H162 7.52 0.98 18.92; H163 6.86 2.44 19.67", "the path's end": "O88 7.15 5.22 12.83; Ti100 7.13 5.24 15.14; Ti103 10.22 3.54 14.71; Ti108 7.88 1.72 15.04; O111 5.18 5.32 14.91; O112 7.66 7.15 14.91; O115 9.10 5.14 14.92; O120 6.66 3.32 15.01; O121 9.20 2.66 16.09; O122 11.39 4.23 16.08; Ti127 10.57 3.04 17.68; C128 11.97 5.47 18.71; N129 10.90 4.50 18.89; C130 10.19 4.80 20.12; H131 11.57 6.47 18.48; H132 12.56 5.55 19.63; H133 12.64 5.20 17.90; H134 10.84 4.63 20.99; H135 9.30 4.19 20.22; H136 9.90 5.86 20.15; C137 5.90 4.99 17.79; N138 7.07 5.38 17.02; C139 7.96 6.27 17.75; H140 5.45 4.09 17.37; H141 6.19 4.77 18.82; H142 5.15 5.79 17.79; H143 7.59 7.30 17.73; H144 8.97 6.24 17.33; H145 8.04 5.94 18.79; C146 13.38 2.11 18.35; N147 12.06 1.83 17.83; C148 11.77 0.40 17.82; H149 13.60 3.18 18.29; H150 14.15 1.56 17.79; H151 13.48 1.80 19.41; H152 10.79 0.21 17.37; H153 12.54 -0.16 17.29; H154 11.72 -0.01 18.84; C155 9.72 1.50 20.05; N156 9.31 2.18 18.84; C157 7.87 2.27 18.77; H158 10.81 1.52 20.16; H159 9.29 1.98 20.94; H160 9.38 0.45 20.06; H161 7.57 2.83 17.88; H162 7.41 1.28 18.72; H163 7.47 2.78 19.66"}, "notes_on_the_results": {"doubts": ["Off the path, the search met a minimum at -1.47 eV in r²SCAN+rVV10, in which bonds have already changed (Ti127–N138 parted). So there may be an easier way, and no value counts from it.", "The path's start lies 0.53 eV above the adsorbed complex. No path up to it was converged, so a higher saddle may lie there. Or a much easier way may start from that complex.", "Another proposed path, which might be lower, came to nothing in DFT. The path has a hump, at which no saddle was found.", "At the saddle none of the step's own bonds is clearly forming or breaking: each is either well beyond a bond's length or little changed by the unstable mode, in which H142 moves most. So it's either a very loose saddle or that of another motion on the way, such as a group's turning. Values that rest on it are this path's, and a better path may lie lower.", "The single point of the saddle has a force of 0.45 eV/Å, where the run that made its structure had 0.01. That run had no spin, and the single point has moments."]}, "run_times": ["search for the step's paths with the learned potential PET-MAD and D3(BJ), 2 runs (163 atoms): 7,651 to 11,038 s each on 16 vCPUs (AMD EPYC, Intel Xeon).", "first guesses at the step's saddles with the learned potential PET-MAD and D3(BJ), 2 runs (163 atoms): 549 to 989 s each on 16 vCPUs (AMD EPYC, Intel Xeon).", "searches for saddles and their ends with a learned potential, and not DFT, 6 runs (163 atoms): 27 to 237 s each on one shared H100.", "turning groups about their bonds, with no energies, 2 runs: 3 to 5 s each on 4 vCPUs (AMD EPYC, Intel Xeon).", "relaxations with a learned potential, and not DFT, 3 runs (163 atoms): 27 to 81 s each on one shared H100.", "checks of the proposed structures with the learned potential PET-MAD and D3(BJ), 3 runs (163 atoms): 25 to 2,092 s each on 8 vCPUs (AMD EPYC, Intel Xeon).", "r²SCAN+rVV10 relaxation in our DFT code, with the learned potential PET-MAD choosing the steps, 13 runs (126 to 163 atoms): 69 to 2,848 s each on 16 vCPUs (AMD EPYC, Intel Xeon).", "r²SCAN+rVV10 single point in our DFT code, with a search for lower electronic states, 19 runs (126 to 163 atoms): 245 to 2,252 s each on 16 vCPUs (AMD EPYC, AMD EPYC 9755, Intel Xeon, Intel Xeon 6975P-C).", "r²SCAN+rVV10 relaxation of a molecule in our DFT code, with the learned potential PET-MAD choosing the steps (37 atoms): 52 s on 16 vCPUs (AMD EPYC).", "r²SCAN+rVV10 single point of a molecule in our DFT code, with a search for lower electronic states (37 atoms): 44 s on 16 vCPUs (AMD EPYC).", "r²SCAN+rVV10 search for saddles and their ends in our DFT code, with the learned potential PET-MAD choosing the steps, 3 runs (163 atoms): 10,049 to 54,293 s each on 16 vCPUs (Intel Xeon).", "search for the lowest product with the learned potential PET-MAD and D3(BJ) (163 atoms): 701 s on 16 vCPUs (Intel Xeon).", "rev-vdW-DF2 single point in our DFT code, with a search for lower electronic states, 2 runs (126 to 163 atoms): 121 to 575 s each on 16 vCPUs (AMD EPYC, Intel Xeon).", "RPBE single point in our DFT code, with a search for lower electronic states, 2 runs (126 to 163 atoms): 136 to 221 s each on 16 vCPUs (AMD EPYC, Intel Xeon).", "HSE06-D3(BJ) single point in our DFT code, with a search for lower electronic states (163 atoms): 46 s on one H100.", "ωB97M-V single point in our DFT code, with a search for lower electronic states (163 atoms): 123 s on one H100.", "rev-vdW-DF2 single point of a molecule in our DFT code, with a search for lower electronic states (37 atoms): 24 s on 16 vCPUs (AMD EPYC).", "RPBE single point of a molecule in our DFT code, with a search for lower electronic states (37 atoms): 13 s on 16 vCPUs (AMD EPYC).", "HSE06-D3(BJ) single point of a molecule in our DFT code, with a search for lower electronic states (37 atoms): 13 s on one H200.", "HSE06-D3(BJ) single point in our DFT code, with a search for lower electronic states (126 atoms): 31 s on one H200.", "rev-vdW-DF2 single points on 3 structures in our DFT code, with a search for lower electronic states, 2 runs (163 atoms): 1,625 to 1,833 s each on 16 vCPUs (AMD EPYC 9755, Intel Xeon).", "RPBE single points on 3 structures in our DFT code, with a search for lower electronic states, 2 runs (163 atoms): 1,054 to 1,521 s each on 16 vCPUs (Intel Xeon, Intel Xeon Platinum 8488C).", "HSE06-D3(BJ) single points on 3 structures in our DFT code, with a search for lower electronic states, 2 runs (163 atoms): 116 to 223 s each on one H100.", "r²SCAN+rVV10 force constants by finite differences in our DFT code, 8 runs (37 to 163 atoms): 341 to 6,766 s each on 16 vCPUs (AMD EPYC, AMD EPYC 9755, Intel Xeon, Intel Xeon 6975P-C)."]}